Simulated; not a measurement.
{"formula": "C15H13N5O", "space_group": "P-1", "property": "spin–orbit splittings at the band edges", "method": {"name": "r²SCAN with spin–orbit coupling", "program": "dft", "known_error": "In our tests on 11 semiconductors with no atom heavier than tellurium, r²SCAN's split-off energies were typically 5% under the measured ones (in Carrier and Wei, arXiv:cond-mat/0403409), while its gaps are usually too narrow, and its spin splittings have had only one test against measurement (Sakano et al., arXiv:1205.3005)."}, "notes": ["The bands, and so the gap, were made self-consistent with spin–orbit coupling, with no atom moved.", "The crystal has an inversion, which with time reversal keeps every level twofold, so no band's spins are split.", "Coordinates of k are in the reciprocal axes of the conventional cell.", "The remaining notes are on the crystal's structure and ground state.", "In a crystal of molecules, the gap in r²SCAN+rVV10 was typically 35 to 45% narrower than by G₀W₀ in our tests."], "structure": {"cell": {"a": 7.581, "b": 8.043, "c": 12.6, "alpha": 109.11, "beta": 92.03, "gamma": 115}, "sites": [["C", "2i", 0.0285, 0.0505, 0.1333], ["C", "2i", 0.0972, 0.5939, 0.7412], ["C", "2i", 0.0883, 0.5037, 0.2194], ["C", "2i", 0.19, 0.0683, 0.1632], ["C", "2i", 0.1882, 0.0802, 0.6622], ["C", "2i", 0.2413, 0.3799, 0.4806], ["C", "2i", 0.2432, 0.5158, 0.4589], ["C", "2i", 0.266, 0.4685, 0.9624], ["C", "2i", 0.2583, 0.6832, 0.4325], ["C", "2i", 0.2789, 0.6612, 0.3072], ["C", "2i", 0.3116, 0.8602, 0.3007], ["C", "2i", 0.3573, 0.7478, 0.1039], ["C", "2i", 0.3516, 0.2187, 0.6867], ["C", "2i", 0.3812, 0.0771, 0.1935], ["C", "2i", 0.4547, 0.6107, 0.2813], ["H", "2i", 0.0738, 0.6567, 0.6805], ["H", "2i", 0.0429, 0.9598, 0.6432], ["H", "2i", 0.1149, 0.968, 0.8959], ["H", "2i", 0.1472, 0.4847, 0.6973], ["H", "2i", 0.1331, 0.7131, 0.4523], ["H", "2i", 0.2124, 0.7076, 0.8154], ["H", "2i", 0.1874, 0.3122, 0.9105], ["H", "2i", 0.242, 0.2598, 0.4993], ["H", "2i", 0.3915, 0.8155, 0.4884], ["H", "2i", 0.4327, 0.5167, 0.192], ["H", "2i", 0.4652, 0.1958, 0.2763], ["H", "2i", 0.4535, 0.5201, 0.3302], ["H", "2i", 0.4667, 0.0996, 0.1272], ["O", "2i", 0.2961, 0.9871, 0.3792], ["N", "2i", 0.0699, 0.4501, 0.1097], ["N", "2i", 0.2289, 0.5494, 0.0672], ["N", "2i", 0.3538, 0.8881, 0.201], ["N", "2i", 0.4087, 0.6054, 0.9388], ["N", "2i", 0.4675, 0.7842, 0.0284]], "relaxed_in": "r²SCAN+rVV10", "starting_structure": "a measured one from the Crystallography Open Database"}, "values": {"r²SCAN_gap_without_the_coupling_eV": 3.9, "r²SCAN_gap_with_the_coupling_eV": 3.9, "valence_top_at": "zone-boundary point k = (0, 0, 0.5)", "conduction_bottom_at": "zone-boundary point k = (0, 0.5, −0.5)", "valence_spin_splitting_meV": 0, "valence_spin_splitting_coefficient_α_eV_Å": 0, "conduction_spin_splitting_meV": 0, "conduction_spin_splitting_coefficient_α_eV_Å": 0}, "ground_state": {"method": "r²SCAN+rVV10", "program": "dft", "energy_above_hull_meV_per_atom": 449, "magnetic_order": "none"}, "notes_on_the_results": {"notes": ["Without the coupling, neither edge is a threefold level that lies clear of the other bands, so no split-off energy is given.", "The remaining notes are on the crystal's structure and ground state.", "Its volume ends 7% smaller than in the measured structure from which it began. The calculation leaves out thermal and zero-point expansion."]}, "run_times": {"this_property": ["r²SCAN single point, 2 runs (68 atoms): 11 s (18 k-points) and 57 s (75 k-points) on 16 vCPUs (Intel Xeon).", "r²SCAN single point with band energies, 2 runs (68 atoms, 18 k-points): 33 s (bands at 45 k-points) and 76 s (bands at 96 k-points) on 16 vCPUs (Intel Xeon).", "r²SCAN+SOC single point with band energies (68 atoms, 18 k-points, with a search for the band edges over many further k-points): 52 s on 16 vCPUs (Intel Xeon).", "Together these used 61 vCPU-minutes."]}}